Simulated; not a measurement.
{"formula": "Pt3GeSi2", "space_group": "P2_1/m", "property": "electric field gradients and quadrupole couplings", "method": {"name": "r²SCAN", "program": "dft", "known_error": "These runs use's own PAW data, which differ from the ground state's."}, "notes": ["The gradients are for atoms at rest. Vzz is the tensor's principal value of largest size. A coupling is the size of eQVzz/h, for the isotope's tabulated quadrupole moment Q (Stone, IAEA, INDC(NDS)-0833, 2021). A site's number counts its element's sites in the structure's order.", "Spin–orbit coupling is left out, which can move the gradients at and beside Pt. In our tests it moved some heavy elements' by next to nothing, and Bi's in Bi₂Se₃ by over half."], "caution": "Some of these results are doubtful; see the notes after them.", "values": {"sites": {"Pt1": {"Vzz_1e21_V_per_m2": -16.7, "asymmetry": 0.15, "Vzz_axis": "along a"}, "Pt2": {"Vzz_1e21_V_per_m2": -14.1, "asymmetry": 0.5, "Vzz_axis": "towards a neighbouring Ge"}, "Pt3": {"Vzz_1e21_V_per_m2": -14.4, "asymmetry": 0.02, "Vzz_axis": "at 44° to its shortest bond (to Si)"}, "Ge": {"Vzz_1e21_V_per_m2": -11.1, "asymmetry": 0.31, "isotope": "73Ge", "quadrupole_coupling_size_MHz": 52.5, "highest_NQR_line_MHz": 8.68}, "Si1": {"Vzz_1e21_V_per_m2": -2.62, "asymmetry": 0.23}, "Si2": {"Vzz_1e21_V_per_m2": -1.61, "asymmetry": 0.33}}}, "structure": {"cell": {"a": 6.007, "b": 3.475, "c": 9.058, "beta": 101.14}, "sites": [["Pt", "2e", 0.0942, 0.25, 0.1507], ["Pt", "2e", 0.309, 0.25, 0.8266], ["Pt", "2e", 0.3182, 0.25, 0.505], ["Ge", "2e", 0.9537, 0.25, 0.6228], ["Si", "2e", 0.4938, 0.25, 0.2861], ["Si", "2e", 0.701, 0.25, 0.9633]], "relaxed_in": "r²SCAN", "starting_structure": "a calculated one from the Alexandria database"}, "ground_state": {"method": "r²SCAN", "program": "dft", "energy_above_hull_meV_per_atom": 84, "magnetic_order": "none"}, "notes_on_the_results": {"notes": ["By Löwdin's projections in the DFT code, Pt1's d orbitals hold 8.99 electrons, and dxy + dx²−y² − (dxz + dyz)/2 − dz² is +0.09, with z along the axis of Vzz; Pt2's d orbitals hold 8.94 electrons, and dxy + dx²−y² − (dxz + dyz)/2 − dz² is +0.02, with z along the axis of Vzz; Pt3's d orbitals hold 8.96 electrons, and dxy + dx²−y² − (dxz + dyz)/2 − dz² is +0.04, with z along the axis of Vzz. These counts move charge from anions to cations, so they compare only between sites with like neighbours, and to about 0.03 electron. A positive imbalance makes Vzz more positive, but uneven p orbitals, which aren't counted, often outweigh it.", "The gradient at Pt1, Pt2 and Pt3 is what is left of large parts that cancel.", "At Ge, Si1 and Si2, a coarser mesh of k-points may change the gradient by up to a quarter, or by 0.04 × 10²¹ V/m² where it is small.", "We haven't compared a gradient at Pt1, Pt2 and Pt3 with measurement, so the known error doesn't cover it."]}, "run_times": {"this_property": ["r²SCAN single point with electric field gradients (12 atoms, 972 k-points): 86 s on 4 vCPUs (Intel Xeon).", "r²SCAN single point with electric field gradients on a coarser k-mesh as a check (12 atoms, 480 k-points): 49 s on 4 vCPUs (Intel Xeon).", "r²SCAN single point (12 atoms, 480 k-points): 16 s on 16 vCPUs (AMD EPYC).", "Together these used 13 vCPU-minutes."]}}